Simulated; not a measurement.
{"formula": "Y4GaSn", "space_group": "C2/c", "property": "electric field gradients and quadrupole couplings", "method": {"name": "r²SCAN", "program": "dft", "known_error": "These runs use the DFT code's usual PAW data, as the ground state did."}, "notes": ["The gradients are for atoms at rest. Vzz is the tensor's principal value of largest size. A coupling is the size of eQVzz/h, for the isotope's tabulated quadrupole moment Q (Stone, IAEA, INDC(NDS)-0833, 2021). A site's number counts its element's sites in the structure's order.", "Spin–orbit coupling is left out, which can move the gradients at and beside Sn. In our tests it moved some heavy elements' by next to nothing, and Bi's in Bi₂Se₃ by over half.", "The gradients are those of the magnetic state, whose order, uneven filling of the orbitals or slight distortion can give a site a gradient or an asymmetry that the structure's symmetry forbids. Where it makes a site's atoms differ, the largest is given. An NQR line leaves out the hyperfine field of that order, which would split it.", "The remaining notes are on the crystal's structure and ground state.", "r²SCAN can give a metal moments that are too large, or that the real one lacks, and can choose the wrong order."], "caution": "Some of these results are doubtful; see the notes after them.", "values": {"sites": {"Y1": {"Vzz_1e21_V_per_m2": 3.79, "asymmetry": 0.96}, "Y2": {"Vzz_1e21_V_per_m2": -4.38, "asymmetry": 0.43}, "Ga": {"Vzz_1e21_V_per_m2": 8.64, "asymmetry": 0.12, "Vzz_axis": "along c (towards a neighbouring Ga)", "isotope": "69Ga", "quadrupole_coupling_size_MHz": 35.7, "highest_NQR_line_MHz": 17.9}, "Sn": {"Vzz_1e21_V_per_m2": 12.5, "asymmetry": 0.17}}}, "structure": {"cell": {"a": 9.006, "b": 13.635, "c": 6.228, "beta": 116.33}, "sites": [["Y", "8f", 0.1148, 0.1799, 0.0738], ["Y", "8f", 0.2057, 0.425, 0.3157], ["Ga", "4e", 0, 1.0013, 0.25], ["Sn", "4e", 0, 0.6231, 0.25]], "relaxed_in": "r²SCAN", "starting_structure": "a calculated one from the Alexandria database"}, "ground_state": {"method": "r²SCAN", "program": "dft", "energy_above_hull_meV_per_atom": 87, "magnetic_order": "ferromagnetic"}, "notes_on_the_results": {"notes": ["By Löwdin's projections in the DFT code, Ga's p orbital along the axis of Vzz holds 0.71 electrons, and the two across it 1.00 each on average. These counts move charge from anions to cations, so they compare only between sites with like neighbours, and to about 0.03 electron. In our tests such counts followed large changes of a gradient, but not always those of about 10%.", "At Y1, Y2 and Sn, a coarser mesh of k-points may change the gradient by up to a quarter, or by 0.04 × 10²¹ V/m² where it is small.", "Where the asymmetry is near 1, Vzz's sign and axis say little."]}, "run_times": {"this_property": ["r²SCAN single point with electric field gradients (12 atoms, 528 k-points, spin-polarised): 2.0 min on 16 vCPUs (Intel Xeon).", "r²SCAN single point with electric field gradients on a coarser k-mesh as a check (12 atoms, 288 k-points, spin-polarised): 88 s on 16 vCPUs (Intel Xeon).", "r²SCAN single point, 2 runs (12 atoms, 288 k-points, spin-polarised): 40 s to 3.0 min each on 16 vCPUs.", "Together these used 1.9 vCPU-hours."]}}